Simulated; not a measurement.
{"formula": "MnAu3Zn5", "space_group": "P6_3/mcm", "property": "relaxed structure and formation energy", "method": {"name": "r²SCAN", "program": "our DFT code", "known_error": "On magnetic metals in our tests, it missed measured formation enthalpies by 0.08 eV per atom and volumes by 2% on average. Its competing phases and elements may have used any of our builds. Put on one zero, their energies agreed within 0.13 meV per atom in nine of ten, but about one magnetic run in fifty ended in another state."}, "notes": ["A learned potential took the relaxation's first steps, and DFT finished it. No distortion of lower symmetry was looked for, except any that an order of spins or orbitals brings, so the crystal may be unstable against one.", "The values with spin–orbit coupling rest on a further run, with no atom moved and the spins started along c. All the others leave it out. In our tests on six compounds, our DFT code and VASP differed by 0.01 eV per atom on average in the coupling's effect on the formation energy.", "The hull is built from a list of measured and predicted phases of these elements, in the same method. Most of those were relaxed by a learned potential and then loosely by DFT, which in a few left the potential's cell as it was.", "In our tests the cohesive energies of 22 transition metals missed by 0.4 eV per atom on average, and a compound carries its elements' errors in proportion.", "The states at the Fermi level are averaged over about 0.1 eV.", "A label such as Zn1 counts that element's sites, in the structure's order.", "The formation energy is relative to antiferromagnetic δ-Mn (lower in r²SCAN than its usual form), fcc Au and hcp Zn.", "Our list of phases has no other structure of this formula, so none was compared.", "r²SCAN can give a metal moments that are too large, or that the real one lacks, and can choose the wrong order."], "values": {"formation_energy_eV_per_atom": -0.199, "energy_above_hull_meV_per_atom": 23, "cohesive_energy_eV_per_atom": 2.52, "band_gap_eV": 0.0, "states_at_fermi_level_per_eV_per_atom": 0.22, "unenhanced_sommerfeld_coefficient_mJ_per_K2_per_mol_of_atoms": 0.51, "density_g_per_cm3": 11.59, "volume_Å3_per_atom": 15.49, "magnetic_order": "antiferromagnetic", "kind_of_order_is_decided_in_this_method": true, "net_moment_μB_per_formula_unit": 0.0, "formation_energy_with_spin_orbit_eV_per_atom": -0.21, "band_gap_with_spin_orbit_eV": 0.0, "states_at_fermi_level_with_spin_orbit_per_eV_per_atom": 0.22, "dimensions_of_bonding": 3, "is_polar": false, "nearest_neighbours_Å": {"Au–Zn": 2.56, "Mn–Mn": 2.73, "Zn–Zn": 2.73}, "neighbours": {"Mn": "2 Mn at 2.73 Å, 6 Zn at 2.84 Å and 6 Au at 2.96 Å", "Au": "9 Zn (3 at 2.56, 2 at 2.74 and 4 at 2.87 Å) and 2 Mn at 2.96 Å", "Zn1": "8 Zn (2 at 2.73 and 6 at 2.93 Å) and 6 Au at 2.87 Å", "Zn2": "5 Au (3 at 2.56 and 2 at 2.74 Å), 2 Mn at 2.84 Å and 4 Zn at 2.93 Å"}, "shortest_distances_of_other_pairs_Å": {"Au–Au": 3.65}, "lowest_mixture_of_other_formulas": [{"formula": "AuZn3", "space_group": "Pm-3n", "share_of_atoms": 0.593, "formation_energy_eV_per_atom": -0.18, "structure_is_from": "the Materials Project"}, {"formula": "MnAu", "space_group": "P4/mmm", "share_of_atoms": 0.222, "formation_energy_eV_per_atom": -0.345, "structure_is_from": "the Materials Project"}, {"formula": "Au2Zn3", "space_group": "Cmcm", "share_of_atoms": 0.185, "formation_energy_eV_per_atom": -0.211, "structure_is_from": "Alexandria"}], "energy_above_that_mixture_meV_per_atom": 23}, "structure": {"cell": {"a": 7.675, "c": 5.467}, "sites": [["Mn", "2b", 0, 0, 0], ["Au", "6g", 0.3422, 0, 0.25], ["Zn", "4d", "1/3", "2/3", 0], ["Zn", "6g", 0.6756, 0, 0.25]], "relaxed_in": "r²SCAN", "before_relaxation": {"source": "a calculated one from the Alexandria database", "space_group": "P6_3/mcm", "cell": {"a": 7.813, "c": 5.408}, "sites": [["Mn", "2b", 0, 0, 0], ["Au", "6g", 0.3554, 0, 0.25], ["Zn", "4d", "1/3", "2/3", 0], ["Zn", "6g", 0.692, 0, 0.25]]}}, "notes_on_the_results": {"notes": ["Its electrons could fill whole bands, but these overlap the next by at least 1.51 eV."]}, "run_times": {"relaxation_and_ground_state": ["The learned potential PET-OMat, first guess at the structure, which DFT may not use (18 atoms): 8 s on 4 vCPUs (AMD EPYC).", "Our DFT code, r²SCAN single point, 2 runs (18 atoms, spin-polarised): 13 s (45 k-points) and 16 s (175 k-points, light settings) on 4 vCPUs (AMD EPYC).", "Our DFT code, r²SCAN single point, 12 runs (spin-polarised): from 11 s (18 atoms, 252 k-points, light settings) to 3.4 min (36 atoms, 144 k-points, light settings) on 16 vCPUs, summing to 8.3 min.", "Our DFT code, r²SCAN relaxation, 3 runs (spin-polarised): from 43 s (18 atoms, 175 k-points, 7 steps) to 2.1 min (36 atoms, 216 k-points, 4 steps) on 16 vCPUs (Intel Xeon), summing to 3.6 min.", "Our DFT code, r²SCAN single point (36 atoms, 168 k-points, spin-polarised): 9.3 min on 32 vCPUs (Intel Xeon).", "Our DFT code, r²SCAN relaxation (36 atoms, 168 k-points, spin-polarised, 6 steps): 58 min on 32 vCPUs (Intel Xeon).", "Our DFT code, r²SCAN single point with band energies (36 atoms, 168 k-points, bands at 107 k-points, spin-polarised): 2.5 min on 16 vCPUs (Intel Xeon).", "Our DFT code, r²SCAN single point with density of states (36 atoms, 54 k-points, 432-point k-mesh for the density of states, spin-polarised): 62 s on 16 vCPUs (AMD EPYC).", "Our DFT code, r²SCAN+SOC single point with density of states (36 atoms, 54 k-points, 432-point k-mesh for the density of states): 5.0 min on 16 vCPUs (AMD EPYC).", "Together these used 41 vCPU-hours."]}}